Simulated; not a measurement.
{"formula": "YCuO2", "space_group": "R-3m", "property": "surface energy and band edges", "of": {"face": "(0 1 -1 5)", "termination": "half a plane of YO2, with Cu at 1.14 Å beneath it as cut"}, "method": {"name": "r²SCAN on a slab, with HSE06 for the band edges that are marked so", "program": "dft", "known_error": "In our tests on ten faces, ionisation energies were on average 0.4 eV off in HSE06 and 0.8 in r²SCAN, and up to 1.1 and 1.7 too low (MgO), and seven faces' affinities 0.3 and 0.4 eV off on average, and up to 0.9 and 1.2; the surface energy is untested."}, "notes": ["The band edges are the crystal's own, and leave out the face's states in the gap.", "The cut leaves half of one plane on each side, and a face that ends in a whole plane can have very different values.", "The cut breaks 7.4 Y–O (2.28 Å) and 3.7 Cu–O (1.81 Å) bonds per nm², for the two new faces together.", "The slab is bare and stoichiometric. A learned potential (PET-OMat) chose its cut and starting positions, from which r²SCAN relaxed it, with its middle held. A reconstruction may have been missed.", "The remaining notes are on the crystal's structure and ground state.", "r²SCAN binds monovalent Cu in oxides too weakly against divalent Cu and the metal, by about 0.1 eV for each Cu atom in our test against measurement. So it makes Cu₂O unstable against CuO and Cu, though the real one is stable.", "r²SCAN puts Cu's and Ag's filled d levels too high, so such a compound's gap is typically 0.8 to 1.5 eV too narrow, and can close."], "caution": "Some of these results are doubtful; see the notes after them.", "values": {"surface_energy_J_per_m2": 1.18, "ionisation_energy_eV": 5.2, "electron_affinity_eV": 2.28, "ionisation_energy_hse06_eV": 5.91, "electron_affinity_hse06_eV": 2.0, "gap_at_face_eV": 1.41, "filled_surface_states_above_valence_top_eV": 0.53, "empty_surface_states_below_conduction_bottom_eV": 0.98, "tensile_surface_stress_averaged_over_directions_N_per_m": 1.1, "outer_atoms_move_out_from_slab_middle_A": {"O": {"least": -0.3, "greatest": -0.1}, "Y": -0.28}}, "structure": {"cell": {"a": 3.533, "c": 17.001}, "sites": [["Y", "3a", 0, 0, 0], ["Cu", "3b", 0, 0, 0.5], ["O", "6c", 0, 0, 0.3936]], "relaxed_in": "r²SCAN", "starting_structure": "a calculated one from the Materials Project", "slab": {"atoms": 80, "thickness_A": 22.7, "surface_cell": {"a": 3.53, "b": 15.25, "gamma": 90.0}}}, "ground_state": {"method": "r²SCAN", "program": "dft", "energy_above_hull_meV_per_atom": 21, "magnetic_order": "none"}, "notes_on_the_results": {"notes": ["Relaxing moves Cu atoms by up to 1.3 Å, so the values are of a face that has rearranged, and may no longer end as it was cut.", "Another cut of this face gives 1.16 J/m²."]}, "run_times": {"this_property": ["The learned potential PET-OMat, first guess at the structure, which DFT may not use (4 atoms): 9 s on 4 vCPUs (Intel Xeon).", "The learned potential PET-OMat, screening and relaxations of candidate slabs, 3 runs (at most 128 atoms): from 22 s (1 face) to 2.6 min (12 faces) on 16 vCPUs, summing to 3.9 min.", "r²SCAN relaxation in a fixed cell, 8 runs (cell with vacuum): from 18 s (28 atoms, 15 k-points, 2 steps) to 9.2 min (80 atoms, 10 k-points, 7 steps) on 16 vCPUs (AMD EPYC), summing to 23 min.", "r²SCAN single point, 10 runs: from 4 s (4 atoms, 216 k-points) to 94 s (56 atoms, 4 k-points, cell with vacuum) on 4 vCPUs (AMD EPYC), summing to 4.9 min.", "r²SCAN single point, 6 runs (cell with vacuum): from 23 s (56 atoms, 4 k-points) to 1.9 min (80 atoms, 12 k-points) on 16 vCPUs, summing to 5.9 min.", "r²SCAN single point with band energies, 4 runs (cell with vacuum): from 29 s (28 atoms, 24 k-points, bands at 28 k-points) to 5.2 min (80 atoms, 12 k-points, bands at 23 k-points) on 16 vCPUs (AMD EPYC), summing to 10 min.", "r²SCAN single point with band energies, 2 runs (4 atoms, bands at 1 k-point): 1 s (108 k-points) and 2 s (196 k-points) on 4 vCPUs (AMD EPYC).", "HSE06 single point with band energies, 2 runs (4 atoms, 196 k-points): 40 s (bands at 1 k-point) and 44 s (bands at 3 k-points) on 16 vCPUs (Intel Xeon).", "HSE06 single point, 4 runs (cell with vacuum): from 1.8 min (20 atoms, 8 k-points) to 80 min (56 atoms, 4 k-points) on 16 vCPUs (AMD EPYC), summing to 2.6 h.", "Together these used 54 vCPU-hours.", "These runs were for 4 cuts of its faces together."]}}